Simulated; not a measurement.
{"formula": "ZnIn2SnSb4", "space_group": "I-42m", "property": "a calculation that gave no result", "of": {"calculation": "an absorption spectrum with spin–orbit coupling", "settings": {"gap": "HSE06", "wavelength": 589, "thickness": 500}}, "method": {"name": "an absorption spectrum with spin–orbit coupling, for the crystal as relaxed in r²SCAN+rVV10", "program": "dft"}, "notes": ["The remaining notes are on the crystal's structure and ground state.", "The ground state's two gaps alone don't show whether spin–orbit coupling has inverted the bands.", "With spin–orbit coupling a gap in r²SCAN+rVV10 is usually too narrow, unless the bands are inverted, so it needn't be nearer the real one than the gap without."], "caution": "The crystal's structure or ground state is in some doubt; see the notes after the results.", "structure": {"cell": {"a": 6.397, "c": 12.845}, "sites": [["Zn", "2a", 0, 0, 0], ["In", "4d", 0, 0.5, 0.25], ["Sn", "2b", 0, 0, 0.5], ["Sb", "8i", 0.2374, 0.2374, 0.1201]], "relaxed_in": "r²SCAN+rVV10", "starting_structure": "a calculated one, made by putting other elements into a structure from the Materials Project or the Crystallography Open Database and relaxing it with the learned potential PET-OMat"}, "ground_state": {"method": "r²SCAN+rVV10", "program": "dft", "energy_above_hull_meV_per_atom": 5, "magnetic_order": "none"}, "notes_on_the_results": {"notes": ["With spin–orbit coupling r²SCAN's bands have no gap, against 0.12 eV without it, and a metal's spectrum with the coupling hasn't been set up here.", "The remaining notes are on the crystal's structure and ground state.", "In r²SCAN+rVV10, a gap as narrow as this crystal's is often half the real one, or less."]}, "run_times": {"this_calculation": ["r²SCAN single point, 2 runs (8 atoms): 8 s (32 k-points) and 8 s (147 k-points) on 4 vCPUs (AMD EPYC).", "r²SCAN single point with band energies, 3 runs (8 atoms, 5×5×5 k-mesh): from 8 s (bands at 3 k-points) to 23 s (bands at 61 k-points) on 4 vCPUs (AMD EPYC), summing to 44 s.", "r²SCAN+SOC single point with band energies (8 atoms, 75 k-points, with a search for the band edges): 1.9 min on 16 vCPUs (AMD EPYC).", "Together these used 34 vCPU-minutes."]}}